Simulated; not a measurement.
{"material": "Fe(110) on Ta-ended Ta₂N(10−11) (ε-Fe₂N structure)", "family": "metal films on ceramics with which they would react", "design": {"metal": "Fe(110)", "substrate": "Ta2N(10-11):Ta"}, "interface": "Fe(110) on Ta-ended Ta₂N(10−11) (ε-Fe₂N structure)", "metal_structure": "bcc", "model": "A clean film on a clean face, at 0 K. It is strained to a common cell with at least six of its atoms to a layer, and never to a smaller one or a multiple of that, even where the two lattices match, so it usually meets the face at many different sites. The work of adhesion is the work to part them, or twice the metal's surface energy if that is less. The contact angle follows from it by the Young–Dupré equation.", "method": "r²SCAN+rVV10 with PAW at 450 eV, in the DFT code. The learned potential PET-MAD searched for the face's reconstruction and the film's placing, and DFT relaxed the lowest that it found, with the ceramic's lower half held and the film's outer layers rigid. There is no dipole correction. Each material's crystal and surface energy, and an insulator's band edges, were calculated once beforehand, and aren't among this design's timed runs.", "check_against_measurements": {"summary": "This method failed its check. On 45 pairs that would react, changes in the work of adhesion were 1.3 J/m² from those of liquid drops, mostly read at second hand, where 0.45 was allowed and predicting none gives 0.94. Under half of the large changes had the right sign. The drops' works were divided by 0.78, for temperature. A real drop lies on the products of its reaction, while this film lies on the unreacted crystal. The angle was not scored, and the height and any barrier are unchecked.", "properties": {}}, "warnings": ["This face's ending names its highest atoms, or an ionic crystal's highest cation, which needn't make up its whole outer plane.", "PET-MAD has no spin and distorts iron films, so this placing is little better than random. A defect left in the film can lower the work by about 0.25 J/m².", "The pair was screened for reactions by a potential with no spin, which can miss this metal's."], "caution": "Some of these results are doubtful; see the notes after them.", "work_of_adhesion_J_per_m2": 4.27, "work_to_part_J_per_m2": 4.27, "work_to_part_before_sides_relax_J_per_m2": 5.46, "work_to_part_by_PET_MAD_J_per_m2": 5.39, "given_back_as_sides_relax_J_per_m2": {"film": 0.96, "ceramic": 0.23}, "contact_angle_degrees": 60, "metal_surface_energy_J_per_m2": 2.84, "ceramic_surface_energy_mean_of_both_faces_J_per_m2": 3.28, "first_layer_above_highest_ceramic_atom_angstrom": 1.37, "first_layer_to_nearest_ceramic_atom": {"Fe–Ta": {"least_angstrom": 2.39, "mean_angstrom": 2.6, "film_atoms": 12, "film_atoms_near_the_least": 8, "near_means_within_angstrom": 0.35}, "Fe–N": {"least_angstrom": 2.98, "mean_angstrom": 3.51, "film_atoms": 12, "film_atoms_near_the_least": 4, "near_means_within_angstrom": 0.35}}, "in_the_top_angstrom_of_a_cell_of_the_bare_face": "3 Ta", "area_angstrom2": 70.9, "film_principal_strains": [0.0548, -0.0277], "angle_as_laid_between_film_shortest_in_plane_bond_and_face_shortest_repeat_degrees": 27.0, "k_mesh": [4, 3, 1], "crystals": ["Ta₂N is indexed in P-31m, with a = 5.279 Å, c = 4.921 Å, as DFT relaxed it. It started from the Materials Project's entry mp-1079438, which PET-MAD relaxed first."], "structure_relaxed_by_PET_MAD": {"cell_angstrom": [[5.286, 4.913, 0.0], [-9.147, 4.913, 0.0], [0.0, 0.0, 27.132]], "elements": ["Ta", "Ta", "Ta", "Ta", "Ta", "Ta", "N", "N", "Ta", "Ta", "N", "N", "Ta", "Ta", "N", "N", "Ta", "Ta", "Ta", "Ta", "Ta", "Ta", "Ta", "Ta", "N", "N", "Ta", "Ta", "N", "N", "Ta", "Ta", "N", "N", "Ta", "Ta", "Ta", "Ta", "Ta", "Ta", "Ta", "Ta", "N", "N", "Ta", "Ta", "N", "N", "Ta", "Ta", "N", "N", "Ta", "Ta", "Fe", "Fe", "Fe", "Fe", "Fe", "Fe", "Fe", "Fe", "Fe", "Fe", "Fe", "Fe", "Fe", "Fe", "Fe", "Fe", "Fe", "Fe", "Fe", "Fe", "Fe", "Fe", "Fe", "Fe", "Fe", "Fe", "Fe", "Fe", "Fe", "Fe", "Fe", "Fe", "Fe", "Fe", "Fe", "Fe", "Fe", "Fe", "Fe", "Fe", "Fe", "Fe", "Fe", "Fe", "Fe", "Fe", "Fe", "Fe"], "positions_angstrom": [[-2.001, 3.277, 14.656], [-3.747, 7.943, 14.715], [-4.785, 2.628, 14.359], [2.343, 2.765, 14.192], [-1.819, 5.904, 13.588], [0.047, 1.014, 13.746], [0.234, 5.79, 13.184], [-7.013, 5.797, 13.284], [2.359, 5.656, 13.14], [-4.867, 5.601, 13.322], [-1.471, 2.262, 12.822], [-3.385, 7.147, 12.79], [-1.899, 8.754, 12.611], [0.013, 3.811, 12.568], [-5.054, 3.692, 12.355], [2.163, 3.719, 12.25], [-2.944, 3.558, 11.944], [-4.833, 8.484, 11.967], [0.027, 6.691, 11.339], [-7.192, 6.661, 11.369], [-0.949, 1.514, 10.894], [-2.911, 6.429, 10.877], [-5.252, 4.573, 10.297], [1.975, 4.565, 10.26], [-3.102, 4.453, 9.996], [4.115, 4.453, 9.996], [-2.895, 9.261, 9.728], [-0.965, 4.348, 9.728], [0.506, 5.871, 9.438], [-6.71, 5.871, 9.438], [-3.318, 2.492, 9.107], [-5.249, 7.405, 9.107], [-1.193, 2.412, 8.883], [-3.124, 7.325, 8.883], [-0.985, 7.188, 8.646], [0.946, 2.275, 8.646], [3.951, 5.369, 8.083], [-3.265, 5.369, 8.083], [0.833, 5.086, 7.452], [-6.384, 5.086, 7.452], [-1.4, 3.26, 6.89], [-3.331, 8.173, 6.89], [-1.196, 8.068, 6.614], [0.734, 3.155, 6.614], [-4.347, 3.144, 6.505], [2.87, 3.144, 6.505], [-2.792, 4.616, 6.042], [4.425, 4.616, 6.042], [-1.303, 6.143, 5.957], [0.628, 1.229, 5.957], [0.75, 6.242, 5.5], [-6.467, 6.242, 5.5], [2.795, 5.922, 5.64], [-4.422, 5.922, 5.64], [-1.831, 12.646, 16.621], [-3.618, 13.36, 15.577], [-4.928, 11.431, 16.112], [-0.011, 14.195, 15.854], [-7.027, 15.162, 15.772], [-7.368, 12.871, 16.619], [-2.025, 15.497, 15.763], [-9.187, 16.337, 15.913], [-9.374, 14.174, 16.053], [-4.583, 15.325, 16.018], [-11.825, 15.115, 16.011], [-5.519, 17.363, 15.725], [-0.826, 13.858, 17.944], [-3.149, 14.67, 17.728], [-3.741, 12.349, 17.811], [-4.002, 9.948, 17.802], [-5.995, 16.051, 17.73], [-5.598, 13.785, 17.62], [-6.349, 11.185, 17.869], [-7.906, 17.388, 17.639], [-8.165, 14.932, 17.812], [-9.082, 12.168, 17.604], [-10.372, 15.824, 17.894], [-11.002, 13.584, 17.766], [-2.072, 12.352, 19.614], [-4.358, 13.58, 19.614], [-4.596, 11.124, 19.614], [0.453, 13.58, 19.614], [-6.645, 14.808, 19.614], [-6.883, 12.352, 19.614], [-1.834, 14.808, 19.614], [-8.932, 16.037, 19.614], [-9.17, 13.58, 19.614], [-4.121, 16.037, 19.614], [-11.456, 14.808, 19.614], [-6.408, 17.265, 19.614], [-0.81, 12.966, 21.632], [-3.096, 14.194, 21.632], [-3.334, 11.738, 21.632], [-3.571, 9.281, 21.632], [-5.383, 15.423, 21.632], [-5.621, 12.966, 21.632], [-5.858, 10.509, 21.632], [-7.67, 16.651, 21.632], [-7.908, 14.194, 21.632], [-8.145, 11.738, 21.632], [-10.194, 15.423, 21.632], [-10.432, 12.966, 21.632]]}, "structure_relaxed_by_DFT": {"cell_angstrom": [[5.286, 4.913, 0.0], [-9.147, 4.913, 0.0], [0.0, 0.0, 27.132]], "elements": ["Ta", "Ta", "Ta", "Ta", "Ta", "Ta", "N", "N", "Ta", "Ta", "N", "N", "Ta", "Ta", "N", "N", "Ta", "Ta", "Ta", "Ta", "Ta", "Ta", "Ta", "Ta", "N", "N", "Ta", "Ta", "N", "N", "Ta", "Ta", "N", "N", "Ta", "Ta", "Ta", "Ta", "Ta", "Ta", "Ta", "Ta", "N", "N", "Ta", "Ta", "N", "N", "Ta", "Ta", "N", "N", "Ta", "Ta", "Fe", "Fe", "Fe", "Fe", "Fe", "Fe", "Fe", "Fe", "Fe", "Fe", "Fe", "Fe", "Fe", "Fe", "Fe", "Fe", "Fe", "Fe", "Fe", "Fe", "Fe", "Fe", "Fe", "Fe", "Fe", "Fe", "Fe", "Fe", "Fe", "Fe", "Fe", "Fe", "Fe", "Fe", "Fe", "Fe", "Fe", "Fe", "Fe", "Fe", "Fe", "Fe", "Fe", "Fe", "Fe", "Fe", "Fe", "Fe"], "positions_angstrom": [[-2.052, 3.218, 14.617], [-3.729, 7.954, 14.719], [-4.846, 2.682, 14.173], [2.499, 2.78, 14.134], [-1.807, 5.9, 13.617], [0.073, 1.006, 13.693], [0.237, 5.751, 13.219], [-6.986, 5.796, 13.309], [2.354, 5.631, 13.095], [-4.826, 5.604, 13.232], [-1.483, 2.239, 12.792], [-3.362, 7.152, 12.8], [-1.913, 8.768, 12.544], [0.012, 3.804, 12.493], [-5.069, 3.71, 12.255], [2.161, 3.706, 12.215], [-2.936, 3.576, 11.921], [-4.812, 8.485, 11.946], [0.038, 6.676, 11.34], [-7.168, 6.657, 11.366], [-0.966, 1.51, 10.874], [-2.895, 6.429, 10.877], [-5.253, 4.565, 10.257], [1.974, 4.558, 10.24], [-3.102, 4.453, 9.996], [4.115, 4.453, 9.996], [-2.895, 9.261, 9.728], [-0.965, 4.348, 9.728], [0.506, 5.871, 9.438], [-6.71, 5.871, 9.438], [-3.318, 2.492, 9.107], [-5.249, 7.405, 9.107], [-1.193, 2.412, 8.883], [-3.124, 7.325, 8.883], [-0.985, 7.188, 8.646], [0.946, 2.275, 8.646], [3.951, 5.369, 8.083], [-3.265, 5.369, 8.083], [0.833, 5.086, 7.452], [-6.384, 5.086, 7.452], [-1.4, 3.26, 6.89], [-3.331, 8.173, 6.89], [-1.196, 8.068, 6.614], [0.734, 3.155, 6.614], [-4.347, 3.144, 6.505], [2.87, 3.144, 6.505], [-2.792, 4.616, 6.042], [4.425, 4.616, 6.042], [-1.303, 6.143, 5.957], [0.628, 1.229, 5.957], [0.75, 6.242, 5.5], [-6.467, 6.242, 5.5], [2.795, 5.922, 5.64], [-4.422, 5.922, 5.64], [-2.117, 12.43, 16.593], [-3.618, 13.224, 15.251], [-4.798, 11.332, 16.232], [0.036, 13.963, 16.269], [-7.035, 15.158, 15.955], [-7.434, 12.485, 16.376], [-2.017, 15.039, 15.841], [-9.154, 16.395, 16.162], [-9.324, 14.055, 16.157], [-4.504, 15.168, 16.142], [-11.653, 14.969, 16.098], [-5.568, 17.239, 15.976], [-0.958, 13.284, 18.324], [-3.295, 14.444, 18.113], [-3.621, 12.006, 18.272], [-3.822, 9.612, 18.188], [-5.656, 15.761, 18.19], [-5.797, 13.341, 17.974], [-6.176, 10.852, 18.18], [-7.819, 17.02, 18.064], [-8.09, 14.518, 18.176], [-8.582, 12.003, 18.235], [-10.389, 15.698, 18.225], [-10.706, 13.31, 18.194], [-2.32, 12.671, 20.211], [-4.606, 13.899, 20.211], [-4.844, 11.442, 20.211], [0.205, 13.899, 20.211], [-6.893, 15.127, 20.211], [-7.131, 12.671, 20.211], [-2.082, 15.127, 20.211], [-9.18, 16.356, 20.211], [-9.418, 13.899, 20.211], [-4.369, 16.356, 20.211], [-11.704, 15.127, 20.211], [-6.656, 17.584, 20.211], [-1.057, 13.285, 22.229], [-3.344, 14.513, 22.229], [-3.582, 12.057, 22.229], [-3.819, 9.6, 22.229], [-5.631, 15.742, 22.229], [-5.868, 13.285, 22.229], [-6.106, 10.828, 22.229], [-7.918, 16.97, 22.229], [-8.155, 14.513, 22.229], [-8.393, 12.057, 22.229], [-10.442, 15.742, 22.229], [-10.68, 13.285, 22.229]]}, "notes_on_the_results": {"warnings": ["The first layer's atoms have moved sideways against one another by 0.6 Å in rms, so that layer has turned or rearranged under the rest of the film, and the results are for that structure. In PET-MAD this placing takes 5.39 J/m² to part, against a median of 5.35 for all 16.", "Some of the ceramic's atoms have moments in the joined cell, so its bare slab was relaxed with spin too, from those moments. That lowered it by 0.04 J/m², with moments that ended at up to 0.15 μB. The work to part allows for this, though only roughly, since the two cells' moments needn't be arranged alike. The ceramic's surface energy doesn't.", "By PET-MAD's energies of known phases, these two would react, by 0.07 eV an atom. This is their contact before any new phase has grown."]}, "run_times": ["search of a film's placings with PET-MAD (102 atoms): 81 s on 16 vCPUs (AMD EPYC).", "r²SCAN+rVV10 relaxation of a slab (102 atoms): 2,839 s on 60 vCPUs (Intel Xeon).", "r²SCAN+rVV10 relaxation of a slab, 6 runs (48 to 54 atoms): 104 to 2,292 s each on 16 vCPUs (AMD EPYC, Intel Xeon)."]}